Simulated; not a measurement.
{"material": "amorphous Al₀.₅Si₀.₅N₁.₁₇ on Si", "family": "amorphous insulators on silicon, germanium and other cubic channels", "design": {"channel": "Si", "host": "Al", "guest": "Si", "share": 0.5, "nitrogen": 1}, "what": "one cell of amorphous Al₀.₅Si₀.₅N₁.₁₇", "formula": "Al30N70Si30", "method": "Quenched from the melt with the learned potential PET-MAD, which also gave the vibrations, and relaxed with its cell in r²SCAN (our DFT code). The gap with vibrations is from one snapshot, so its difference from the gap at rest is noisy. A gap is at Γ. It passes over one filled level for every 20 anions, and up to as many empty ones that are spread over fewer than ten atoms. The optical permittivity is from r²SCAN in VASP.", "check_against_measurements": {"summary": "This method failed its check, against internal photoemission from one group on 12 channels and photoemission from seven groups on silicon. Between channels, a change in the insulator's conduction edge over the channel's valence edge was 0.68 eV off (root mean square), where 0.5 was allowed and predicting no change gives 0.70. A change of insulator was 0.69 eV off for electrons, against 0.64, and 0.87 for holes, against 0.92. Without silica, both were about twice as far off as predicting no change. Against internal photoemission, the conduction edges of insulators other than silica lay 0.5 eV too low on silicon, on average, and 0.5 eV too high on germanium. Barriers for holes were 0.7 eV too high on average, and Al₂O₃'s and HfO₂'s on silicon 0.9 to 2.3 eV too high. Nine of the alloy channels weren't compared, SiGe among them. The channel's gap, which the barrier for electrons subtracts, is unchecked, as are the density, the permittivity and the bonds.", "properties": {}}, "caveats": ["By our own rule, a cell is partly crystallised if its cations' strongest Bragg peak is over half a perfect crystal's. Glassy ones have 0.15 to 0.4 of it, and some lie between.", "The hybrid's gaps of these glasses can miss those of real films by about 2 eV either way. Silica's is 9.9 eV against a measured 8.9 (Afanas'ev and Stesmans, 2000)."], "quench_ps": 13.8, "partly_crystallised": false, "density_g_cm3": 2.871, "optical_permittivity_zz": 4.128, "gap_ev": {"r2scan": 2.538, "hse06": 3.39, "dielectric_dependent_pbe0": 4.073, "dielectric_dependent_pbe0_with_vibrations": 3.972}, "cations": {"Al": {"anions_around": 4.033, "median_bond_angstrom": 1.892}, "Si": {"anions_around": 3.967, "median_bond_angstrom": 1.742}}, "largest_force_left_ev_angstrom": 0.034, "structure_from_learned_potential": {"lattice_angstrom": [[11.539, 0.0, 0.0], [0.0, 11.539, 0.0], [0.0, 0.0, 11.539]], "sites_fractional": [["Al", 0.6334, 0.6064, 0.3726], ["Al", 0.607, 0.7103, 0.014], ["Si", 0.5184, 0.8207, 0.8247], ["N", 0.1305, 0.5179, 0.1876], ["N", 0.5126, 0.6034, 0.0795], ["Al", 0.976, 0.28, 0.3803], ["Al", 0.9911, 0.2202, 0.7931], ["Al", 0.2436, 0.509, 0.8123], ["N", 0.4924, 0.6812, 0.3531], ["N", 0.5538, 0.7182, 0.7185], ["Si", 0.8862, 0.4485, 0.5596], ["Al", 0.0761, 0.5821, 0.6777], ["Si", 0.5029, 0.3039, 0.7429], ["N", 0.6186, 0.2178, 0.79], ["N", 0.9795, 0.6171, 0.0024], ["N", 0.3748, 0.2267, 0.7695], ["N", 0.7578, 0.7121, 0.3377], ["Si", 0.2171, 0.2098, 0.398], ["Si", 0.0739, 0.0899, 0.2163], ["N", 0.751, 0.7012, 0.0684], ["Al", 0.6377, 0.4125, 0.5377], ["N", 0.0015, 0.3554, 0.5265], ["N", 0.6599, 0.2988, 0.421], ["N", 0.0062, 0.7068, 0.3512], ["N", 0.75, 0.9616, 0.7601], ["Al", 0.6726, 0.8477, 0.3622], ["Si", 0.3881, 0.6842, 0.0329], ["N", 0.1533, 0.8805, 0.9048], ["Si", 0.201, 0.6453, 0.1776], ["Si", 0.5898, 0.1868, 0.489], ["N", 0.2471, 0.9985, 0.7068], ["N", 0.444, 0.7047, 0.8953], ["N", 0.4877, 0.9677, 0.7964], ["Al", 0.1438, 0.7087, 0.4279], ["Si", 0.366, 0.333, 0.2348], ["N", 0.2896, 0.2906, 0.1233], ["Si", 0.1203, 0.3339, 0.6155], ["N", 0.2995, 0.9145, 0.3061], ["N", 0.6796, 0.1725, 0.2176], ["Al", 0.7609, 0.9109, 0.1299], ["Al", 0.9195, 0.282, 0.1089], ["N", 0.6652, 0.4979, 0.2632], ["Si", 0.8884, 0.0941, 0.0034], ["Al", 0.3763, 0.3407, 0.4982], ["N", 0.0172, 0.3921, 0.0558], ["N", 0.9539, 0.3667, 0.8167], ["N", 0.3504, 0.5757, 0.7135], ["Al", 0.745, 0.2328, 0.6916], ["Al", 0.7216, 0.9433, 0.593], ["Al", 0.3934, 0.7806, 0.2797], ["N", 0.0168, 0.8947, 0.7012], ["Al", 0.3602, 0.0596, 0.8043], ["Si", 0.2505, 0.886, 0.1576], ["Al", 0.5831, 0.7102, 0.5677], ["N", 0.2483, 0.0727, 0.4533], ["Al", 0.185, 0.4012, 0.0743], ["N", 0.9999, 0.081, 0.8933], ["N", 0.692, 0.1136, 0.5788], ["Si", 0.9864, 0.8698, 0.555], ["N", 0.6255, 0.8356, 0.9249], ["N", 0.8034, 0.9731, 0.9909], ["N", 0.8112, 0.2219, 0.002], ["N", 0.1219, 0.8613, 0.4925], ["Si", 0.5751, 0.071, 0.2489], ["N", 0.8512, 0.5198, 0.432], ["Al", 0.6231, 0.4556, 0.9292], ["N", 0.2275, 0.2727, 0.5317], ["Al", 0.3828, 0.0643, 0.3405], ["Al", 0.9104, 0.0075, 0.7448], ["N", 0.3519, 0.4953, 0.477], ["Si", 0.8368, 0.6459, 0.9553], ["Al", 0.6164, 0.0584, 0.7834], ["N", 0.9685, 0.1283, 0.1261], ["N", 0.6175, 0.5655, 0.5233], ["N", 0.8831, 0.5634, 0.2015], ["Si", 0.2429, 0.2541, 0.8379], ["N", 0.2552, 0.1223, 0.9245], ["N", 0.511, 0.2992, 0.5836], ["N", 0.8426, 0.7533, 0.8467], ["N", 0.875, 0.9699, 0.5419], ["Si", 0.3868, 0.5705, 0.3545], ["N", 0.1664, 0.64, 0.5615], ["N", 0.7592, 0.5309, 0.8954], ["N", 0.5301, 0.0862, 0.3971], ["N", 0.6422, 0.9353, 0.2353], ["N", 0.863, 0.1732, 0.41], ["Si", 0.2737, 0.5477, 0.5916], ["Al", 0.0384, 0.463, 0.9051], ["N", 0.8594, 0.335, 0.2616], ["N", 0.0659, 0.9763, 0.3049], ["Si", 0.8241, 0.7016, 0.1972], ["Si", 0.4757, 0.6013, 0.7763], ["Si", 0.7567, 0.2384, 0.3269], ["N", 0.1171, 0.6051, 0.8304], ["N", 0.7675, 0.3823, 0.637], ["N", 0.4289, 0.463, 0.2491], ["Si", 0.1784, 0.9527, 0.3968], ["Si", 0.8474, 0.1125, 0.5388], ["N", 0.8818, 0.8351, 0.1866], ["N", 0.916, 0.5505, 0.6705], ["N", 0.5942, 0.3791, 0.0639], ["N", 0.8909, 0.1569, 0.6813], ["N", 0.2093, 0.3826, 0.9077], ["Si", 0.8852, 0.6723, 0.425], ["N", 0.1374, 0.2229, 0.7247], ["Si", 0.7603, 0.8751, 0.8844], ["Si", 0.5567, 0.4848, 0.1633], ["Al", 0.8658, 0.6989, 0.6996], ["Al", 0.018, 0.8315, 0.2515], ["N", 0.5265, 0.4515, 0.8018], ["N", 0.1806, 0.4521, 0.6696], ["Si", 0.1469, 0.9124, 0.7604], ["N", 0.1392, 0.7836, 0.1512], ["N", 0.6325, 0.8478, 0.512], ["Al", 0.1208, 0.7082, 0.9577], ["N", 0.898, 0.7478, 0.5545], ["Al", 0.3188, 0.1373, 0.086], ["Al", 0.8326, 0.4531, 0.7751], ["Si", 0.1391, 0.0237, 0.959], ["Al", 0.2269, 0.1259, 0.6142], ["N", 0.273, 0.6639, 0.3109], ["N", 0.3533, 0.2577, 0.3568], ["N", 0.3771, 0.8096, 0.1189], ["N", 0.1889, 0.0253, 0.1103], ["N", 0.4393, 0.0914, 0.1835], ["Al", 0.6809, 0.2509, 0.0808], ["N", 0.1043, 0.2136, 0.3057], ["Si", 0.8092, 0.4741, 0.2894], ["N", 0.2549, 0.6233, 0.0345], ["Si", 0.999, 0.5258, 0.1229]]}, "structure_after_r2scan": {"lattice_angstrom": [[11.607, 0.192, 0.021], [0.192, 11.3, -0.309], [0.021, -0.309, 11.619]], "sites_fractional": [["Al", 0.6299, 0.6043, 0.3687], ["Al", 0.6184, 0.6903, 0.9904], ["Si", 0.5224, 0.8221, 0.8292], ["N", 0.1309, 0.5218, 0.1769], ["N", 0.5228, 0.5857, 0.0661], ["Al", 0.9761, 0.2818, 0.3843], ["Al", 0.9845, 0.2288, 0.7982], ["Al", 0.2428, 0.5203, 0.8232], ["N", 0.4879, 0.6697, 0.3414], ["N", 0.5468, 0.7198, 0.7158], ["Si", 0.884, 0.4562, 0.5639], ["Al", 0.0761, 0.5796, 0.6829], ["Si", 0.4972, 0.303, 0.7414], ["N", 0.6146, 0.2195, 0.7893], ["N", 0.9754, 0.6146, 0.0065], ["N", 0.3692, 0.2232, 0.7645], ["N", 0.753, 0.7117, 0.3395], ["Si", 0.2141, 0.2111, 0.4036], ["Si", 0.0791, 0.089, 0.2151], ["N", 0.7489, 0.7188, 0.0746], ["Al", 0.6364, 0.417, 0.5398], ["N", 0.0013, 0.3579, 0.5325], ["N", 0.6608, 0.2989, 0.4219], ["N", 0.0036, 0.7056, 0.3495], ["N", 0.7523, 0.9629, 0.7599], ["Al", 0.6667, 0.8546, 0.3608], ["Si", 0.3981, 0.6767, 0.0306], ["N", 0.1547, 0.8778, 0.9011], ["Si", 0.207, 0.6421, 0.1682], ["Si", 0.594, 0.1893, 0.49], ["N", 0.2397, 0.9915, 0.705], ["N", 0.4569, 0.7035, 0.8992], ["N", 0.487, 0.9701, 0.8046], ["Al", 0.1418, 0.6976, 0.4246], ["Si", 0.3864, 0.2935, 0.2257], ["N", 0.2844, 0.2855, 0.1255], ["Si", 0.1188, 0.3368, 0.6213], ["N", 0.3025, 0.919, 0.3008], ["N", 0.6871, 0.1678, 0.2177], ["Al", 0.7534, 0.8956, 0.122], ["Al", 0.9227, 0.2801, 0.1107], ["N", 0.668, 0.4896, 0.2586], ["Si", 0.8924, 0.0885, 0.0037], ["Al", 0.3745, 0.3392, 0.4974], ["N", 0.0173, 0.3849, 0.0548], ["N", 0.9439, 0.3809, 0.82], ["N", 0.343, 0.5873, 0.7188], ["Al", 0.7418, 0.241, 0.6964], ["Al", 0.7295, 0.9467, 0.5924], ["Al", 0.3917, 0.7747, 0.2781], ["N", 0.0147, 0.8749, 0.7005], ["Al", 0.3542, 0.056, 0.8004], ["Si", 0.2519, 0.8837, 0.1546], ["Al", 0.5936, 0.7175, 0.5722], ["N", 0.2446, 0.0711, 0.4587], ["Al", 0.1817, 0.3926, 0.076], ["N", 0.9997, 0.0796, 0.8889], ["N", 0.698, 0.1189, 0.5752], ["Si", 0.9903, 0.8654, 0.5482], ["N", 0.632, 0.8338, 0.9231], ["N", 0.8041, 0.9719, 0.9957], ["N", 0.817, 0.2207, 0.0027], ["N", 0.1254, 0.8595, 0.4863], ["Si", 0.5792, 0.0752, 0.2498], ["N", 0.8538, 0.5191, 0.4318], ["Al", 0.6031, 0.4584, 0.9387], ["N", 0.2284, 0.2757, 0.5377], ["Al", 0.3829, 0.0717, 0.348], ["Al", 0.9118, 0.0094, 0.7396], ["N", 0.3496, 0.4967, 0.4767], ["Si", 0.837, 0.6546, 0.9606], ["Al", 0.6148, 0.0588, 0.792], ["N", 0.9767, 0.1232, 0.1227], ["N", 0.6164, 0.5698, 0.5173], ["N", 0.8786, 0.5598, 0.2004], ["Si", 0.2378, 0.2573, 0.8354], ["N", 0.2492, 0.124, 0.92], ["N", 0.5097, 0.2996, 0.5839], ["N", 0.8517, 0.7563, 0.8536], ["N", 0.8849, 0.9754, 0.5474], ["Si", 0.3861, 0.5586, 0.3494], ["N", 0.1563, 0.6372, 0.5623], ["N", 0.7358, 0.5507, 0.903], ["N", 0.5326, 0.0879, 0.3958], ["N", 0.6324, 0.9314, 0.2298], ["N", 0.8673, 0.1748, 0.4138], ["Si", 0.2707, 0.5511, 0.5954], ["Al", 0.0377, 0.4695, 0.9081], ["N", 0.8639, 0.329, 0.264], ["N", 0.0721, 0.976, 0.3006], ["Si", 0.8217, 0.7038, 0.2029], ["Si", 0.4732, 0.6032, 0.7722], ["Si", 0.7617, 0.2363, 0.3282], ["N", 0.1102, 0.6148, 0.8345], ["N", 0.7645, 0.3923, 0.6399], ["N", 0.4358, 0.4394, 0.2488], ["Si", 0.18, 0.9512, 0.3945], ["Si", 0.8497, 0.1194, 0.5413], ["N", 0.8761, 0.8409, 0.2004], ["N", 0.9152, 0.562, 0.6746], ["N", 0.5892, 0.3618, 0.0586], ["N", 0.8878, 0.1632, 0.6869], ["N", 0.2049, 0.389, 0.9097], ["Si", 0.8829, 0.6729, 0.4228], ["N", 0.1312, 0.2253, 0.7262], ["Si", 0.7626, 0.8784, 0.8833], ["Si", 0.5568, 0.471, 0.1637], ["Al", 0.8966, 0.7251, 0.7049], ["Al", 0.0162, 0.83, 0.2516], ["N", 0.5186, 0.4518, 0.8015], ["N", 0.1852, 0.454, 0.677], ["Si", 0.1475, 0.8987, 0.7565], ["N", 0.1397, 0.782, 0.1426], ["N", 0.6331, 0.8555, 0.5128], ["Al", 0.1209, 0.7165, 0.9648], ["N", 0.8945, 0.7516, 0.5511], ["Al", 0.3149, 0.1353, 0.0759], ["Al", 0.8235, 0.4735, 0.7777], ["Si", 0.1379, 0.0255, 0.9541], ["Al", 0.2263, 0.1246, 0.6166], ["N", 0.271, 0.6595, 0.3062], ["N", 0.3478, 0.2488, 0.3589], ["N", 0.3798, 0.8041, 0.1203], ["N", 0.1954, 0.0226, 0.105], ["N", 0.4446, 0.1285, 0.1845], ["Al", 0.686, 0.2411, 0.0811], ["N", 0.1052, 0.2142, 0.3091], ["Si", 0.8102, 0.4719, 0.2891], ["N", 0.2653, 0.6194, 0.0254], ["Si", 0.9969, 0.5237, 0.1225]]}, "run_times": ["r²SCAN and HSE06 on the channel's crystal in our DFT code (8 atoms): 26 s on 16 vCPUs (Intel Xeon).", "melt, quench and vibrations of the glass with PET-MAD, 6 runs (130 atoms): 1,259 to 3,785 s each on 4 vCPUs (AMD EPYC, Intel Xeon).", "r²SCAN relaxation of the glass in our DFT code, 5 runs (130 atoms): 117 to 394 s each on 16 vCPUs (AMD EPYC, Intel Xeon).", "levels of the glass in our DFT code, once with HSE06 and twice with dielectric-dependent PBE0, 5 runs (130 atoms): 137 to 277 s each on 16 vCPUs (AMD EPYC, Intel Xeon).", "r²SCAN relaxation of the glass in our DFT code, with no result: 255 s on 16 vCPUs (Intel Xeon).", "melt and quench of the insulator on the channel with PET-MAD, 10 runs (259 atoms): 1,031 to 1,644 s each on 16 vCPUs (AMD EPYC, Intel Xeon).", "r²SCAN relaxation of the stack in our DFT code, 10 runs (259 atoms): 80 to 393 s each on 16 vCPUs (AMD EPYC)."]}